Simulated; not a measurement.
{"step": "Cu(Me-amd)* → Cu(CH3NC(CH3)NCH2)* + H*", "covered_by": "H*, 24 in the cell, or 16.4 a nm²", "abbreviations": {"Me-amd": "N,N'-dimethylacetamidinate, C4H9N2"}, "face": "θ-CuAl₂(001)", "about": "Part of a network of reactions for the thermal atomic layer deposition of CuAl2 on itself. The slab was cut from the crystal at rev-vdW-DF2's lattice (a = 6.044, c = 4.870 Å), and is 7.1 Å thick, with its lowest 55% of atoms held and Al outermost. In rev-vdW-DF2 it had the lowest surface energy of 29 endings of 9 low-index faces that aren't polar, each in its smallest cell, at chemical potentials midway between those of the film's equilibria with its two neighbouring solids. In rev-vdW-DF2's tests of this slab with Cl, CO and an adatom, a finer k-mesh than the energies' moved an energy of adsorption by up to 0.07 eV (5.8%), a wider cell (where the site was the same) by 0.02 eV (1.8%), and more held layers by 0.10 eV (8.0%), where the percentages are of those energies' mean size. The film is taken to be this form of the crystal, though it may grow in another, or be amorphous.", "method": "Plane-wave PAW DFT in our DFT code. rev-vdW-DF2 made the structures and vibrations, from starts that learned potentials proposed, and r²SCAN+rVV10, optB88-vdW and RPBE are single points on those structures. optB88-vdW is close kin to rev-vdW-DF2, so their agreement shows little. RPBE has no dispersion, so it binds large fragments too weakly, to the slab and to each other. A star marks what is adsorbed. Energies are electronic, with no zero-point energy unless they say so. PET-MAD ran with D3 dispersion. The slab is Al64Cu24, with its lowest 48 atoms held, in a cell of 1.46 nm² by 25 Å, with a dipole correction. Its k-mesh is 3×3 for structures and 3×3 for energies, which are extrapolated from a Gaussian smearing of 0.2 eV. Each energy had a search for lower electronic states. rev-vdW-DF2's also tested for a magnet, and the other methods have spin only where it found one. In a bond or a structure the slab's atoms are marked (s) and the layer's (l), and z is from the slab's highest atom under the layer alone. Atoms count as bonded within 1.22 times the sum of their covalent radii plus 0.1 Å, and hollows of different stacking aren't told apart. Wavenumbers are with the slab held still, so by the reduced mass the stretch of a bond to one of its atoms is too low, by up to about half where that atom is much the lighter. The layer is held still too, so the stretch of a heavy atom's bond to one of its light atoms can be several times too low. The layer's copies are spectators, and whatever the equation names is added to them. Every structure has that same count, which stay whole on the slab but are arranged anew, and its energy is taken against the layer alone, as its own search arranged it, which needn't be the lowest way. What is added can squeeze the spectators into the rest of a small cell, which can cost more than on a wide face at this coverage. Only a metal atom that is added, bare or in a complex, may bond to spectators, and not if one of its ligands is their like. Any other bond to one counts as another species, and so as another step. Whether such a layer would form, or last at a process's temperature, isn't tested here. Each reactant and product is at its lowest found, in a cell of its own with the whole layer. But Cu(Me-amd)* was sought by landing the free molecule, so a lower form may lie behind a barrier. A path may pass through such a form, and the values still count from the given one.", "the_layer_alone_in_rev-vdW-DF2": {"copies_by_their_bonds": {"H to 2 Al": 12, "H to 1 Al": 11, "H to 1 Al and 1 Cu": 1}, "copies_under_a_slab_atom": 2, "it_rebuilds_the_face": "It moves atoms of the slab by up to about 1.5 Å."}, "search": "The learned potential PET-MAD began 18 scans and 40 guesses with the bonds half made, tried tops in 80 further arrangements of the spectators, and refined the lowest. A further search put DFT's top on the clean face among the spectators. DFT tried only the lowest few paths, and a lower one may exist. Moves between sites, of the spectators too, are taken to be faster than the step.", "known_errors": ["Against 15 barriers of small molecules on Ru, Rh, Ir and NiAl, derived from measurements (three are those of functionals that match molecular beams, one of them RPBE), the mean absolute error was 0.41 eV (46% of the mean size) in rev-vdW-DF2, 0.50 (55%) in r²SCAN+rVV10, 0.35 (39%) in optB88-vdW and 0.16 (18%) in RPBE. On average rev-vdW-DF2 put the 7 from the gas 0.56 eV (77%) too low, the 5 splittings on the surface 0.29 eV (31%) too low and the 3 recombinations 0.28 eV (22%) too high. In rev-vdW-DF2, 29 differences between them of over 0.2 eV (0.87 on average) were 58% off, and 86% had the right sign. So rev-vdW-DF2 missed our pass mark (0.2 eV and 25%, with differences under 50% off and 85% right in sign). RPBE met it. Trends between faces are barely tested. No measured case had a halogen, a precursor or a large ligand, or was on Mo or a silicide.", "In all 26 whole reactions that were checked against tabulated enthalpies (of metal halides, carbonyls and RuO₄), all four methods put the way from the gaseous precursor to the film too far uphill, by a mean 1.6 to 1.9 eV a molecule (47% to 57% of the mean size). Their spread doesn't show this error, and how it's shared among the steps is unknown.", "That check is of clean faces. Among spectators only two values were checked, water's binding among O on Ru and CO's barrier to burning among O on Rh (with 0.44 of a layer, against the measured 0.5), and the mean absolute error was 0.18 eV (20% of the mean size) in rev-vdW-DF2, 0.33 (37%) in r²SCAN+rVV10, 0.18 (21%) in optB88-vdW and 0.27 (30%) in RPBE. These are too few for a pass.", "A lower arrangement may exist. A fragment that is no step's reactant has seldom had such a start.", "Of 161 random states and tops on covered faces, a search twice as long from another seed found one lower by over 0.1 eV for 29 (18%), by 1.12 eV at most, and only a higher one for 25. It found one for 1 of the 2 that had none.", "In 14 random cases with no spin in the narrower cells, VASP's r²SCAN+rVV10 gave the saddles' heights over their two ends within 0.008 eV of this program's on average (1.0% of their mean size), and 0.04 eV at worst."], "outcome": "The top is a saddle that was converged on DFT's forces, with a negative curvature along its mode. DFT relaxations from its two sides gave the structures before and after it. Those could stop at 0.05 eV/Å, so either may be a shelf and no true minimum.", "top_above_the_reactants_eV": {"covered": {"rev-vdW-DF2": 1.41, "r²SCAN+rVV10": 1.5, "optB88-vdW": 1.26, "RPBE": 2.07, "range": "0.81 eV, 52% of their mean size (0.24 eV without RPBE)"}, "clean": {"rev-vdW-DF2": 0.68, "r²SCAN+rVV10": 0.56, "optB88-vdW": 0.64, "RPBE": 1.3}}, "top_above_the_free_molecule_eV": {"covered": {"rev-vdW-DF2": -3.05, "r²SCAN+rVV10": -3.48, "optB88-vdW": -3.16, "RPBE": -0.51, "range": "2.97 eV, 116% of their mean size (0.43 eV without RPBE)", "signs": "agree"}, "clean": {"rev-vdW-DF2": -3.74, "r²SCAN+rVV10": -4.27, "optB88-vdW": -3.85, "RPBE": -2.11}}, "rise_of_the_top_from_the_clean_face_eV": {"rev-vdW-DF2": 0.69, "r²SCAN+rVV10": 0.79, "optB88-vdW": 0.69, "RPBE": 1.6, "range": "0.91 eV, 97% of their mean size (0.10 eV without RPBE)", "signs": "agree"}, "entrance": "PET-MAD pressed the molecule through the layer onto the slab and lifted it off in several ways, and DFT relaxed only the highest point of the lowest one or two, with the height of its centre held and springs that keep its bonds from stretching far, which can raise it. A point whose layer then moved by over 0.8 Å is passed over, so the easiest way in may be lower. It lay 2.6 Å from the slab, and at -1.74 eV against the free molecule in rev-vdW-DF2. So no clear barrier over the gas was seen, but the potential may hide one further in. In rev-vdW-DF2 it takes 0.9 eV/Å to hold it there, so it's on a steep slope, and the top lies elsewhere. The layer moved by up to 0.7 Å in that relaxation, so a point further in may lie higher.", "rates": {"about": "By transition-state theory, at kT/h over the highest in free energy of the top and the two sides, with no tunnelling, diffusion or count of equivalent paths. Where two fragments meet, a constant is per site, and is to be multiplied by both coverages. The adsorbate's atoms vibrate harmonically on a rigid slab, with imaginary modes and those under 50 cm⁻¹ raised to that, which understates the entropy of what is loosely bound. They leave out the layer's own vibrations and the entropy of its arrangements. The products apart have no energy here, so no rise to them is counted.", "°C": [200, 300, 400], "forward": {"rev-vdW-DF2_zero_point_change_to_the_top_eV": -0.2, "rev-vdW-DF2_prefactor_over_the_top_at_300_°C_per_s": "1.1e+12", "log10_rate_constant_per_s": {"rev-vdW-DF2": [-0.9, 1.4, 3.0], "r²SCAN+rVV10": [-1.8, 0.6, 2.4], "optB88-vdW": [0.7, 2.7, 4.2], "RPBE": [-7.9, -4.4, -1.9], "range": [8.6, 7.1, 6.1], "range_without_RPBE": [2.5, 2.1, 1.8]}}, "from_the_gas": {"about": "Of an ideal gas that is trapped at every collision, and then either leaves or takes this step, on 15 sites a nm². It assumes a free way to where the path begins, which may be a ready hole in the layer, so the real chance may be orders of magnitude lower.", "collisions_per_site_and_s_at_10_Pa": [6600.0, 6000.0, 5600.0], "log10_chance_per_collision_if_the_way_in_is_free": {"rev-vdW-DF2": [0.0, 0.0, 0.0], "r²SCAN+rVV10": [0.0, 0.0, 0.0], "optB88-vdW": [0.0, 0.0, 0.0], "RPBE": [-2.8, -3.8, -4.5], "range": [2.8, 3.8, 4.5], "range_without_RPBE": [0.0, 0.0, 0.0]}}}, "in_rev-vdW-DF2": {"apart": {"Cu(Me-amd)*": "Cu to 4 Al and 1 Cu; N to 1 Al (×2); Cu to a spectator's H (×2)", "H*": "H to 1 Al"}, "along_the_path": {"before": {"eV_against_the_top_on_the_structures_mesh": -0.41, "parting_C13–H15_Å": 1.1, "bonded": "Cu to 5 Al and 2 Cu; N to 1 Al (×2); C to 1 Al"}, "top": {"eV_against_the_top_on_the_structures_mesh": 0.0, "parting_C13–H15_Å": 1.58, "bonded": "Cu to 5 Al and 2 Cu; N to 1 Al (×2); C to 1 Al; H to 1 Al"}, "after": {"eV_against_the_top_on_the_structures_mesh": -0.46, "parting_C13–H15_Å": 3.32, "bonded": "Cu to 5 Al and 2 Cu; N to 1 Al (×2); C to 1 Al; H to 1 Al"}}, "at_the_top": {"bonds_to_the_slab_Å": {"Cu1–Al(s)": [2.37, 2.41, 2.42, 2.48, 2.9], "Cu1–Cu(s)": [2.54, 2.72], "N6–Al(s)": [1.91], "C7–Al(s)": [2.07], "N12–Al(s)": [1.96], "H15–Al(s)": [1.78]}, "own_bonds_Å": {"Cu1–N6": 2.07, "C2–N6": 1.49, "N6–C7": 1.49, "C7–C8": 1.53, "C7–N12": 1.48, "N12–C13": 1.34}, "bader_charge_e": -2.82, "bader_charges_e": {"Cu1": -0.8, "C2": 0.28, "N6": -1.3, "C7": 0.03, "C8": 0.01, "N12": -1.34, "C13": 0.49}, "work_function_eV": {"the_layer_alone": 5.3, "with_it": 4.69}, "wavenumbers_cm-1": "726i 99 140 163 170 179 203 214 236 274 297 313 325 337 408 484 531 588 613 682 761 852 913 979 1001 1032 1066 1086 1098 1148 1201 1238 1356 1387 1390 1424 1433 1442 1454 1488 2918 2924 2990 2998 3000 3018 3027 3123", "to_the_nearest_spectators_Å": ["H14–H(l) 2.05", "H10–H(l) 2.45", "H5–H(l) 2.49"], "structure_Å": "Cu1 0.00 0.00 -1.25; C2 0.74 -0.36 1.58; H3 0.16 0.52 1.91; H4 0.93 -1.01 2.44; H5 1.71 -0.02 1.20; N6 0.01 -1.09 0.51; C7 -1.34 -1.54 0.91; C8 -1.30 -2.45 2.14; H9 -1.10 -1.88 3.06; H10 -2.24 -3.01 2.28; H11 -0.51 -3.20 2.00; N12 -2.21 -0.35 1.08; C13 -3.33 -0.52 1.80; H14 -3.99 0.34 1.91; H15 -4.34 -1.39 0.96; H16 -3.33 -1.23 2.62; Al(s) -1.43 -1.56 -3.24; Al(s) 0.46 0.34 -3.56; Cu(s) -0.52 2.41 -1.84; Cu(s) 2.57 -0.61 -1.94; Al(s) 1.04 -2.18 -0.69; Al(s) 1.77 1.64 -1.33; Al(s) -2.13 0.83 -0.47; Al(s) -2.17 -2.39 -0.79; Al(s) -5.09 -1.82 -0.60; H(l) -5.52 0.88 0.64; H(l) -2.05 -5.04 0.91; H(l) 4.00 0.93 0.94"}}, "doubts": ["Some of these results are doubtful; see the notes after them."], "notes_on_the_results": {"doubts": ["Cu(Me-amd)*, with the layer, moves an atom of the slab by about 1.24 Å, so it doesn't simply lie on the face as that was cut.", "In rev-vdW-DF2 2 of 5 starts of Cu(Me-amd)* didn't stay as they were. The lowest of those became Cu* + Me-amd*, 0.61 eV below the given state, which may be short-lived.", "On PET-MAD 13 of 112 starts of Cu(Me-amd)* broke up, so it may split where it reaches the slab, as most of those starts put it in a ready hole in the layer. Its state is only the lowest that stayed whole.", "In rev-vdW-DF2 1 of 5 starts of Cu(Me-amd)* on the clean face didn't stay as they were. The lowest of those became Cu* + Me-amd*, 0.28 eV below the given state, which may be short-lived.", "H*, with the layer, moves an atom of the slab by about 1.46 Å, so it doesn't simply lie on the face as that was cut.", "The top, with the layer, moves an atom of the slab by about 1.08 Å, so it doesn't simply lie on the face as that was cut.", "The clean face's top moves an atom of the slab by 1.03 Å, so it doesn't simply lie on the face as that was cut."]}, "run_times": ["a search for a fragment's layers with the learned potential PET-MAD (123 atoms): 1,637 s on 16 vCPUs (AMD EPYC).", "anneals by molecular dynamics, and relaxations with a learned potential, and not DFT (112 atoms): 185 s on one shared H100.", "relaxations with a learned potential, and not DFT (112 atoms): 1 s on one shared H100.", "rev-vdW-DF2 relaxation of a slab in our DFT code, 5 runs (112 atoms): 61 to 160 s each on 16 vCPUs (AMD EPYC).", "rev-vdW-DF2 single point on a slab in our DFT code, with a search for lower electronic states, 4 runs (112 to 128 atoms): 98 to 405 s each on 16 vCPUs (AMD EPYC, Intel Xeon).", "a search for a fragment's poses with the learned potential PET-MAD (104 atoms): 930 s on 16 vCPUs (AMD EPYC).", "a search for a step's saddles with the learned potential PET-MAD, 3 runs (104 to 128 atoms): 1,904 to 2,199 s each on 16 vCPUs (AMD EPYC, Intel Xeon).", "a search for a fragment's poses among spectators with the learned potential PET-MAD (128 atoms): 1,873 s on 16 vCPUs (AMD EPYC).", "rev-vdW-DF2 search for a saddle and its ends in our DFT code, with the learned potential PET-MAD choosing the steps, 3 runs (128 atoms): 544 to 1,147 s each on 32 vCPUs (AMD EPYC, Intel Xeon).", "r²SCAN+rVV10 single point on a slab in our DFT code, with a search for lower electronic states, 2 runs (112 to 128 atoms): 158 to 186 s each on 16 vCPUs (AMD EPYC).", "optB88-vdW single point on a slab in our DFT code, with a search for lower electronic states, 2 runs (112 to 128 atoms): 63 to 161 s each on 16 vCPUs (AMD EPYC, Intel Xeon).", "RPBE single point on a slab in our DFT code, with a search for lower electronic states, 2 runs (112 to 128 atoms): 78 to 142 s each on 16 vCPUs (AMD EPYC, Intel Xeon).", "rev-vdW-DF2 force constants of an adsorbate by finite differences in our DFT code, 3 runs (128 atoms): 914 to 1,153 s each on 16 vCPUs (AMD EPYC)."]}